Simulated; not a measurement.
{"material": "amorphous Ga₁O₁.₂₉N₀.₁₄ on monolayer WS₂", "family": "amorphous insulators on monolayer channels", "design": {"channel": "WS2", "host": "Ga", "guest": null, "share": 0.3, "nitrogen": 0.1}, "what": "one periodic stack of amorphous Ga₁O₁.₂₉N₀.₁₄ and monolayer WS₂, with two interfaces", "formula": "Ga57W12H8N9O76S24", "method": "A stack is periodic, with one perfect trigonal prismatic sheet of 12 formula units between the two faces of a film of the insulator. The film was melted and quenched alone by the learned potential PET-MAD, with every mass set to 25 u, and four hydrogens on each face, which extra anions balance (two H₂O in an oxide). Restraints kept it within 21 Å, the anions apart, and each hydrogen on an anion near its face. That potential, with D3's dispersion, laid the sheet on the film and set the stack's height. Then r²SCAN+rVV10 relaxed its atoms for up to about eight steps at Γ, and r²SCAN at one other k-point lined up the sheet and the film's middle by the potentials at their atoms. The insulator's edges are medians over 6 cells of the glass alone, which PET-MAD quenched and r²SCAN relaxed. They are from PBE0 with 1/ε∞ of exact exchange, in one snapshot of PET-MAD's zero-point and 300 K vibrations. The sheet is cut from the 2H crystal, as r²SCAN+rVV10 relaxes that. Its edges are the free sheet's in HSE06, each moved as spin–orbit coupling moves r²SCAN's. The code is our DFT code, but for the crystal, the spin–orbit shifts and the glass's ε∞, which are VASP's.", "check_against_measurements": {"summary": "This method failed its check, against 20 barriers for holes by photoemission on MoS₂ and WS₂ of one or more layers. A change of insulator was 1.31 eV off (root mean square), where 0.5 was allowed and predicting no change gives 1.28. The values were 1.0 eV off, and the worst, one each of TiO₂ and ZnO, 2.5 eV. Three changes of channel on silica were 0.95 eV off, against 0.57. Six conduction edges by internal photoemission were from 0.4 eV too low to 1.4 eV too high. These figures are from before hydrogen was tethered to the anions in the melt. The channel's gap, which the barrier for electrons subtracts, is unchecked, as are the density, the permittivity and the bonds.", "properties": {}}, "caveats": ["The barriers rest on the dipoles of the film's faces, which the potential and the assumed amount of hydrogen set, and the standard errors leave that out. The potential feels no long-range field, and nothing keeps a film unpolarised. So a stack's barriers are for the film's middle, between faces whose own can differ by 2 eV. An insulator that is grown on a sheet may meet it quite differently, and its screening of the sheet's gap isn't included.", "A stack has a gap if r²SCAN gives it over 0.3 eV at its one k-point. The others are averaged in, and the mean is unsound if they are the majority.", "By our own rule, a cell is partly crystallised if its cations' strongest Bragg peak is over half a perfect crystal's. Glassy ones have 0.15 to 0.4 of it, and some lie between.", "The hybrid's gaps of these glasses can miss those of real films by about 2 eV either way. Silica's is 9.9 eV against a measured 8.9 (Afanas'ev and Stesmans, 2000).", "The quick quench leaves defects in some films, such as molecules of water, or silicon with under four anions."], "this_stack": {"electron_barrier_ev": -0.344, "hole_barrier_ev": 2.539, "r2scan_gap_at_one_k_point_ev": 1.623}, "mean_of_all_stacks": {"electron_barrier_ev": -0.213, "hole_barrier_ev": 2.412, "percent_with_a_gap": 93.75}, "partly_crystallised": false, "strongest_bragg_peak_of_the_cations": 0.232, "closest_pair_across_without_hydrogen": {"atoms": "S–O", "angstrom": 2.94}, "hydrogens_on_no_anion": 0, "oxygens_with_two_or_more_hydrogens": 0, "quench_ps": 15.6, "structure_from_learned_potential": {"lattice_angstrom": [[10.97, 0.0, 0.0], [-5.485, 9.5, 0.0], [0.0, 0.0, 26.484]], "sites_fractional": [["W", 0.1615, 0.6585, 0.0613], ["S", 0.8273, 0.3249, 0.0026], ["S", 0.8259, 0.3247, 0.1203], ["W", 0.3259, 0.9905, 0.0609], ["S", 0.9938, 0.658, 0.0022], ["S", 0.9949, 0.6596, 0.1195], ["W", 0.1602, 0.1585, 0.0616], ["S", 0.8261, 0.8252, 0.0026], ["S", 0.8278, 0.8252, 0.1204], ["W", 0.3269, 0.4919, 0.0622], ["S", 0.9922, 0.158, 0.0035], ["S", 0.9934, 0.1584, 0.1208], ["W", 0.4933, 0.8244, 0.0621], ["S", 0.1603, 0.4908, 0.0028], ["S", 0.1597, 0.4923, 0.1211], ["W", 0.4933, 0.325, 0.0614], ["S", 0.16, 0.9923, 0.0021], ["S", 0.1598, 0.9914, 0.12], ["W", 0.6601, 0.6581, 0.0619], ["S", 0.3269, 0.3257, 0.0027], ["S", 0.3272, 0.3247, 0.1209], ["W", 0.8259, 0.991, 0.062], ["S", 0.4936, 0.6581, 0.003], ["S", 0.4942, 0.6586, 0.1213], ["W", 0.6602, 0.1578, 0.0614], ["S", 0.3279, 0.8248, 0.0022], ["S", 0.3265, 0.8258, 0.1205], ["W", 0.8273, 0.4914, 0.0614], ["S", 0.494, 0.1585, 0.0022], ["S", 0.4913, 0.1564, 0.1193], ["W", 0.9937, 0.8254, 0.0608], ["S", 0.6606, 0.4917, 0.0028], ["S", 0.6608, 0.491, 0.1205], ["W", 0.9934, 0.3254, 0.062], ["S", 0.6597, 0.9905, 0.0031], ["S", 0.6601, 0.9925, 0.121], ["O", 0.7317, 0.1414, 0.9005], ["Ga", 0.2215, 0.6255, 0.6149], ["O", 0.8828, 0.9191, 0.3902], ["O", 0.6014, 0.1693, 0.3932], ["O", 0.7335, 0.8419, 0.2492], ["N", 0.7944, 0.4953, 0.4018], ["N", 0.7759, 0.2786, 0.7136], ["O", 0.5736, 0.95, 0.7907], ["O", 0.4569, 0.3082, 0.4146], ["O", 0.5677, 0.6972, 0.656], ["O", 0.8947, 0.2614, 0.3718], ["O", 0.2718, 0.9497, 0.2217], ["O", 0.2595, 0.9187, 0.5224], ["O", 0.069, 0.2119, 0.4444], ["Ga", 0.0903, 0.1542, 0.5097], ["Ga", 0.3534, 0.1961, 0.6517], ["O", 0.7284, 0.5896, 0.5916], ["N", 0.1412, 0.3623, 0.5316], ["Ga", 0.1462, 0.8351, 0.2688], ["O", 0.9861, 0.5368, 0.7567], ["Ga", 0.8003, 0.9927, 0.5876], ["O", 0.5453, 0.2147, 0.5369], ["Ga", 0.7263, 0.834, 0.6935], ["Ga", 0.0316, 0.9556, 0.63], ["Ga", 0.6227, 0.66, 0.2797], ["O", 0.2305, 0.8537, 0.757], ["Ga", 0.6292, 0.396, 0.5655], ["O", 0.0803, 0.881, 0.6886], ["O", 0.4536, 0.657, 0.2972], ["O", 0.3833, 0.4474, 0.7036], ["N", 0.0558, 0.7571, 0.4024], ["O", 0.54, 0.9848, 0.4978], ["N", 0.1285, 0.355, 0.7246], ["O", 0.0205, 0.457, 0.4498], ["Ga", 0.1936, 0.9977, 0.7379], ["Ga", 0.0621, 0.9442, 0.4113], ["Ga", 0.2867, 0.5473, 0.7168], ["Ga", 0.3685, 0.8329, 0.5179], ["Ga", 0.2348, 0.7811, 0.3789], ["O", 0.6754, 0.8266, 0.5561], ["Ga", 0.0825, 0.7008, 0.7112], ["O", 0.5752, 0.4927, 0.2515], ["O", 0.1638, 0.1558, 0.6447], ["Ga", 0.6784, 0.41, 0.2523], ["O", 0.969, 0.7941, 0.227], ["O", 0.3126, 0.6807, 0.4776], ["Ga", 0.3143, 0.4018, 0.5617], ["Ga", 0.834, 0.0583, 0.3664], ["Ga", 0.6622, 0.1368, 0.5363], ["O", 0.0255, 0.6569, 0.3017], ["O", 0.0503, 0.5517, 0.5852], ["Ga", 0.7263, 0.8041, 0.4293], ["Ga", 0.9005, 0.652, 0.3532], ["O", 0.8585, 0.5039, 0.2185], ["Ga", 0.6026, 0.5516, 0.7827], ["O", 0.8064, 0.7683, 0.4823], ["O", 0.2583, 0.4714, 0.6229], ["O", 0.2855, 0.6331, 0.3734], ["O", 0.3186, 0.4584, 0.4425], ["O", 0.733, 0.4871, 0.796], ["O", 0.6379, 0.4893, 0.7152], ["Ga", 0.908, 0.8833, 0.2816], ["O", 0.5925, 0.2286, 0.2238], ["O", 0.9553, 0.2716, 0.6235], ["O", 0.7935, 0.7095, 0.3167], ["Ga", 0.4691, 0.8343, 0.3047], ["O", 0.8447, 0.2513, 0.514], ["Ga", 0.7955, 0.4705, 0.7269], ["Ga", 0.2695, 0.2917, 0.7492], ["Ga", 0.9663, 0.3582, 0.7486], ["O", 0.5789, 0.6483, 0.8358], ["Ga", 0.7631, 0.3221, 0.3697], ["O", 0.4029, 0.1503, 0.3081], ["O", 0.3729, 0.0614, 0.6163], ["O", 0.8501, 0.9147, 0.6427], ["O", 0.7065, 0.7492, 0.7528], ["Ga", 0.9312, 0.0661, 0.7752], ["O", 0.4076, 0.3839, 0.7993], ["O", 0.2647, 0.3464, 0.3397], ["O", 0.978, 0.0574, 0.5648], ["O", 0.3456, 0.1747, 0.721], ["Ga", 0.9666, 0.4824, 0.2727], ["Ga", 0.6455, 0.82, 0.8083], ["O", 0.964, 0.6465, 0.5117], ["O", 0.0202, 0.8142, 0.5889], ["O", 0.8241, 0.9657, 0.8311], ["O", 0.9013, 0.2156, 0.797], ["O", 0.9295, 0.0687, 0.3046], ["Ga", 0.9542, 0.5873, 0.4475], ["O", 0.5658, 0.8238, 0.4214], ["O", 0.0809, 0.9855, 0.4813], ["Ga", 0.2218, 0.1429, 0.314], ["Ga", 0.4117, 0.1299, 0.3835], ["N", 0.1016, 0.4305, 0.2742], ["O", 0.3016, 0.8363, 0.3123], ["Ga", 0.6874, 0.6607, 0.5316], ["O", 0.112, 0.0981, 0.7679], ["Ga", 0.6182, 0.4686, 0.4321], ["Ga", 0.1884, 0.4872, 0.4771], ["N", 0.2197, 0.1049, 0.3857], ["O", 0.6559, 0.9624, 0.3303], ["O", 0.2177, 0.6596, 0.6828], ["Ga", 0.8696, 0.1412, 0.8649], ["N", 0.3853, 0.7907, 0.59], ["Ga", 0.9868, 0.3673, 0.5606], ["Ga", 0.0133, 0.2363, 0.2644], ["O", 0.163, 0.1913, 0.2507], ["Ga", 0.4363, 0.0601, 0.2534], ["Ga", 0.3541, 0.1012, 0.5447], ["Ga", 0.1183, 0.3009, 0.6548], ["Ga", 0.5451, 0.5156, 0.6635], ["Ga", 0.6769, 0.0867, 0.7392], ["Ga", 0.9208, 0.2518, 0.4444], ["O", 0.8432, 0.173, 0.2308], ["O", 0.5071, 0.9709, 0.6984], ["Ga", 0.427, 0.64, 0.4185], ["O", 0.2796, 0.2189, 0.5395], ["O", 0.4762, 0.3628, 0.6175], ["Ga", 0.0523, 0.836, 0.5196], ["Ga", 0.5732, 0.9991, 0.4262], ["O", 0.3806, 0.9436, 0.4085], ["Ga", 0.4787, 0.9675, 0.6287], ["O", 0.7995, 0.0189, 0.7222], ["O", 0.0507, 0.2246, 0.8837], ["Ga", 0.2568, 0.5038, 0.3187], ["O", 0.7781, 0.3816, 0.597], ["Ga", 0.5137, 0.7223, 0.591], ["O", 0.6338, 0.4798, 0.5029], ["Ga", 0.3993, 0.849, 0.7529], ["O", 0.3859, 0.681, 0.7626], ["O", 0.7822, 0.3846, 0.3034], ["N", 0.675, 0.0731, 0.6041], ["Ga", 0.7795, 0.2506, 0.6422], ["O", 0.4775, 0.569, 0.5519], ["Ga", 0.9104, 0.607, 0.6015], ["O", 0.7706, 0.0642, 0.4343], ["O", 0.5919, 0.6154, 0.4093], ["Ga", 0.2691, 0.2913, 0.4074], ["Ga", 0.7222, 0.0072, 0.2606], ["O", 0.5314, 0.956, 0.2481], ["O", 0.0887, 0.9428, 0.306], ["O", 0.9161, 0.5969, 0.6731], ["H", 0.2425, 0.2664, 0.2332], ["H", 0.8919, 0.6053, 0.2152], ["H", 0.004, 0.8527, 0.1973], ["H", 0.6688, 0.2094, 0.2167], ["H", 0.8015, 0.5256, 0.8226], ["H", 0.0623, 0.2026, 0.918], ["H", 0.6425, 0.0852, 0.8839], ["H", 0.3827, 0.4216, 0.828]]}, "structure_after_r2scan": {"lattice_angstrom": [[10.97, 0.0, 0.0], [-5.485, 9.5, 0.0], [0.0, 0.0, 26.484]], "sites_fractional": [["W", 0.1449, 0.613, 0.0603], ["S", 0.8112, 0.2793, 0.0016], ["S", 0.8101, 0.2804, 0.1202], ["W", 0.31, 0.9453, 0.0604], ["S", 0.9776, 0.6127, 0.0009], ["S", 0.9789, 0.6148, 0.1185], ["W", 0.1442, 0.1129, 0.0611], ["S", 0.809, 0.7794, 0.0013], ["S", 0.8107, 0.7787, 0.12], ["W", 0.3105, 0.4462, 0.0614], ["S", 0.9767, 0.1124, 0.0028], ["S", 0.9773, 0.1125, 0.1206], ["W", 0.4773, 0.7795, 0.0611], ["S", 0.1441, 0.4451, 0.0018], ["S", 0.1438, 0.447, 0.1206], ["W", 0.4772, 0.279, 0.061], ["S", 0.1442, 0.9473, 0.001], ["S", 0.1433, 0.9454, 0.1194], ["W", 0.6436, 0.6125, 0.0609], ["S", 0.3107, 0.2799, 0.0019], ["S", 0.3109, 0.2791, 0.1206], ["W", 0.8097, 0.9454, 0.0613], ["S", 0.4766, 0.6124, 0.0019], ["S", 0.4777, 0.6131, 0.1206], ["W", 0.644, 0.1128, 0.0608], ["S", 0.3116, 0.7794, 0.0012], ["S", 0.3102, 0.7795, 0.1201], ["W", 0.8107, 0.4462, 0.0605], ["S", 0.4776, 0.1128, 0.0014], ["S", 0.4754, 0.1105, 0.1195], ["W", 0.977, 0.7801, 0.0598], ["S", 0.6434, 0.4457, 0.0015], ["S", 0.6445, 0.446, 0.12], ["W", 0.9771, 0.2799, 0.0615], ["S", 0.6439, 0.9459, 0.0018], ["S", 0.6439, 0.9465, 0.1206], ["O", 0.6918, 0.1351, 0.889], ["Ga", 0.2209, 0.6414, 0.6137], ["O", 0.8966, 0.9316, 0.3931], ["O", 0.6134, 0.1805, 0.3952], ["O", 0.748, 0.8554, 0.251], ["N", 0.8058, 0.5056, 0.4033], ["N", 0.7787, 0.2918, 0.7131], ["O", 0.5698, 0.9625, 0.7895], ["O", 0.4709, 0.3206, 0.4155], ["O", 0.5668, 0.7113, 0.6559], ["O", 0.9052, 0.2734, 0.3729], ["O", 0.2811, 0.9588, 0.2234], ["O", 0.2596, 0.9264, 0.5206], ["O", 0.0821, 0.2299, 0.4452], ["Ga", 0.0969, 0.1665, 0.5098], ["Ga", 0.3489, 0.2055, 0.65], ["O", 0.719, 0.5969, 0.5954], ["N", 0.1482, 0.3726, 0.5341], ["Ga", 0.1567, 0.8425, 0.2705], ["O", 0.9877, 0.5492, 0.7558], ["Ga", 0.7997, 0.0054, 0.5872], ["O", 0.5447, 0.2239, 0.5365], ["Ga", 0.7257, 0.8474, 0.6931], ["Ga", 0.029, 0.9669, 0.6281], ["Ga", 0.6372, 0.6739, 0.2815], ["O", 0.2284, 0.8665, 0.7559], ["Ga", 0.6252, 0.4032, 0.5658], ["O", 0.081, 0.8956, 0.6863], ["O", 0.4685, 0.671, 0.2997], ["O", 0.3913, 0.4626, 0.7029], ["N", 0.067, 0.7674, 0.404], ["O", 0.5482, 0.9958, 0.4981], ["N", 0.1332, 0.3706, 0.7239], ["O", 0.0336, 0.4692, 0.4521], ["Ga", 0.1904, 0.0098, 0.7369], ["Ga", 0.0783, 0.9562, 0.411], ["Ga", 0.2934, 0.5621, 0.7125], ["Ga", 0.3704, 0.847, 0.5166], ["Ga", 0.2458, 0.7895, 0.3801], ["O", 0.6729, 0.8384, 0.5564], ["Ga", 0.083, 0.7133, 0.7105], ["O", 0.5892, 0.5056, 0.2546], ["O", 0.1617, 0.1691, 0.6426], ["Ga", 0.6891, 0.4197, 0.2532], ["O", 0.981, 0.8039, 0.2296], ["O", 0.326, 0.6907, 0.4793], ["Ga", 0.3196, 0.4091, 0.5654], ["Ga", 0.8468, 0.0701, 0.3674], ["Ga", 0.665, 0.1504, 0.5361], ["O", 0.0345, 0.6637, 0.3036], ["O", 0.0483, 0.5604, 0.5854], ["Ga", 0.7414, 0.8212, 0.4322], ["Ga", 0.9116, 0.6624, 0.3547], ["O", 0.8689, 0.5099, 0.2201], ["Ga", 0.6009, 0.5617, 0.7802], ["O", 0.8162, 0.7879, 0.4899], ["O", 0.2596, 0.4885, 0.6251], ["O", 0.2965, 0.642, 0.376], ["O", 0.3331, 0.4697, 0.4447], ["O", 0.7328, 0.5009, 0.7949], ["O", 0.6409, 0.5007, 0.7131], ["Ga", 0.9225, 0.8958, 0.2834], ["O", 0.5968, 0.2403, 0.223], ["O", 0.9551, 0.2828, 0.6229], ["O", 0.8061, 0.7239, 0.3195], ["Ga", 0.4826, 0.8478, 0.3057], ["O", 0.8485, 0.2647, 0.5141], ["Ga", 0.7975, 0.4823, 0.7264], ["Ga", 0.2713, 0.3063, 0.7475], ["Ga", 0.9698, 0.3715, 0.7485], ["O", 0.5718, 0.6559, 0.833], ["Ga", 0.7728, 0.3328, 0.3707], ["O", 0.4155, 0.1585, 0.3094], ["O", 0.3732, 0.074, 0.6154], ["O", 0.8498, 0.9302, 0.6425], ["O", 0.707, 0.76, 0.7518], ["Ga", 0.9288, 0.077, 0.7756], ["O", 0.4074, 0.3926, 0.7982], ["O", 0.2809, 0.36, 0.3409], ["O", 0.976, 0.0634, 0.5628], ["O", 0.3421, 0.1862, 0.7193], ["Ga", 0.9763, 0.4887, 0.2747], ["Ga", 0.6396, 0.8287, 0.8063], ["O", 0.9551, 0.6497, 0.5127], ["O", 0.0068, 0.8209, 0.5871], ["O", 0.8161, 0.9748, 0.83], ["O", 0.9008, 0.2276, 0.7961], ["O", 0.9491, 0.0819, 0.3078], ["Ga", 0.9667, 0.5972, 0.449], ["O", 0.5793, 0.8369, 0.4223], ["O", 0.0865, 0.9982, 0.4809], ["Ga", 0.2354, 0.1526, 0.315], ["Ga", 0.4241, 0.1406, 0.3846], ["N", 0.1148, 0.4414, 0.2769], ["O", 0.3117, 0.8421, 0.3134], ["Ga", 0.6794, 0.6685, 0.5346], ["O", 0.1092, 0.1095, 0.767], ["Ga", 0.6311, 0.4797, 0.4336], ["Ga", 0.2017, 0.4968, 0.4788], ["N", 0.2341, 0.1186, 0.3868], ["O", 0.6705, 0.9772, 0.3309], ["O", 0.2186, 0.6757, 0.6817], ["Ga", 0.8471, 0.1463, 0.8635], ["N", 0.385, 0.8049, 0.5895], ["Ga", 0.9919, 0.3791, 0.5598], ["Ga", 0.03, 0.2479, 0.2667], ["O", 0.176, 0.1995, 0.2519], ["Ga", 0.4472, 0.0709, 0.2533], ["Ga", 0.3512, 0.1053, 0.5422], ["Ga", 0.117, 0.3136, 0.6545], ["Ga", 0.5534, 0.5317, 0.6608], ["Ga", 0.6764, 0.1004, 0.7387], ["Ga", 0.9313, 0.2648, 0.4448], ["O", 0.8615, 0.184, 0.2325], ["O", 0.5065, 0.9866, 0.6973], ["Ga", 0.4397, 0.653, 0.4213], ["O", 0.2826, 0.2278, 0.539], ["O", 0.4672, 0.374, 0.6154], ["Ga", 0.0055, 0.8356, 0.5167], ["Ga", 0.5847, 0.0104, 0.4272], ["O", 0.3918, 0.9533, 0.4089], ["Ga", 0.4781, 0.9809, 0.6277], ["O", 0.7964, 0.0299, 0.7224], ["O", 0.0212, 0.234, 0.8887], ["Ga", 0.2723, 0.517, 0.3203], ["O", 0.7744, 0.3939, 0.5982], ["Ga", 0.5109, 0.7363, 0.5913], ["O", 0.6367, 0.4934, 0.5047], ["Ga", 0.3976, 0.8624, 0.7507], ["O", 0.3911, 0.6971, 0.7585], ["O", 0.7901, 0.3893, 0.3042], ["N", 0.6751, 0.0858, 0.604], ["Ga", 0.7802, 0.2622, 0.6418], ["O", 0.4756, 0.5819, 0.5527], ["Ga", 0.9071, 0.6152, 0.6011], ["O", 0.7833, 0.0755, 0.4357], ["O", 0.6088, 0.6315, 0.4153], ["Ga", 0.2842, 0.3049, 0.4082], ["Ga", 0.7343, 0.0195, 0.2607], ["O", 0.5437, 0.9683, 0.2489], ["O", 0.1021, 0.9513, 0.309], ["O", 0.917, 0.6096, 0.6726], ["H", 0.2536, 0.2673, 0.2315], ["H", 0.9036, 0.6113, 0.216], ["H", 0.0152, 0.8592, 0.199], ["H", 0.67, 0.222, 0.2107], ["H", 0.7942, 0.5328, 0.8237], ["H", 0.0294, 0.1995, 0.9213], ["H", 0.6126, 0.0765, 0.8676], ["H", 0.3851, 0.4311, 0.8274]]}, "definitions": "The barrier for holes is the channel's valence edge less the insulator's, and that for electrons is the insulator's conduction edge less the channel's. By our own rule, the glass's valence edge passes over one filled level for every 20 anions, which in oxides usually puts it 0.2 to 0.7 eV under the highest, and with nitrogen can put it further. Its conduction edge passes over up to as many empty levels that are spread over fewer than ten atoms.", "run_times": ["r²SCAN and HSE06 on the channel in our DFT code, 2 runs (3 to 12 atoms): 22 to 28 s each on 16 vCPUs (AMD EPYC, Intel Xeon).", "melt, quench and vibrations of the glass with PET-MAD, 6 runs (124 atoms): 2,705 to 3,780 s each on 4 vCPUs (AMD EPYC).", "r²SCAN relaxation of the glass in our DFT code, 6 runs (124 atoms): 162 to 2,187 s each on 16 vCPUs (AMD EPYC, Intel Xeon).", "levels of the glass in our DFT code, once with HSE06 and twice with dielectric-dependent PBE0, 6 runs (124 atoms): 413 to 1,172 s each on 16 vCPUs (AMD EPYC, Intel Xeon).", "melt and quench of the film with PET-MAD, 16 runs (150 atoms): 1,989 to 5,674 s each on 4 vCPUs (AMD EPYC).", "relaxation of the sheet on the film with PET-MAD and D3, 16 runs (186 atoms): 515 to 1,269 s each on 4 vCPUs (AMD EPYC).", "r²SCAN+rVV10 relaxation of the stack in our DFT code, 16 runs (186 atoms): 65 to 136 s each on 16 vCPUs (AMD EPYC, Intel Xeon)."]}